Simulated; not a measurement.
{"formula": "Y2ZrN3", "space_group": "I4/mmm", "property": "electric field gradients and quadrupole couplings", "method": {"name": "r²SCAN", "program": "dft", "known_error": "In our tests on 74 crystals, 83 quadrupole couplings of various elements lay typically 10% from the measured ones, and within 25% four times in five, though small ones can be far off."}, "notes": ["The gradients are for atoms at rest. Vzz is the tensor's principal value of largest size. A coupling is the size of eQVzz/h, for the isotope's tabulated quadrupole moment Q (Stone, IAEA, INDC(NDS)-0833, 2021). A site's number counts its element's sites in the structure's order."], "caution": "Some of these results are doubtful; see the notes after them.", "values": {"sites": {"Y": {"Vzz_1e21_V_per_m2": 3.06, "asymmetry": 0.0}, "Zr": {"Vzz_1e21_V_per_m2": -9.18, "asymmetry": 0.0, "isotope": "91Zr", "quadrupole_coupling_size_MHz": 39.1, "highest_NQR_line_MHz": 11.7}, "N1": {"Vzz_1e21_V_per_m2": -2.2, "asymmetry": 0.0, "Vzz_axis": "along c (towards a neighbouring Y)", "isotope": "14N", "quadrupole_coupling_size_MHz": 1.09, "highest_NQR_line_MHz": 0.817}, "N2": {"Vzz_1e21_V_per_m2": 0.68, "asymmetry": 0.0, "Vzz_axis": "along c (along its bonds to Y and Zr)", "isotope": "14N", "quadrupole_coupling_size_MHz": 0.338, "highest_NQR_line_MHz": 0.253}}}, "structure": {"cell": {"a": 3.384, "c": 14.302}, "sites": [["Y", "4e", 0, 0, 0.3352], ["Zr", "2a", 0, 0, 0], ["N", "2b", 0, 0, 0.5], ["N", "4e", 0, 0, 0.1592]], "relaxed_in": "r²SCAN", "starting_structure": "a calculated one from the Alexandria database"}, "ground_state": {"method": "r²SCAN", "program": "dft", "energy_above_hull_meV_per_atom": 33, "magnetic_order": "none"}, "notes_on_the_results": {"notes": ["By Löwdin's projections, N1's p orbital along the axis of Vzz holds 1.46 electrons, and the two across it 1.40 each on average; N2's p orbital along the axis of Vzz holds 1.41 electrons, and the two across it 1.43 each on average. These counts move charge from anions to cations, so they compare only between sites with like neighbours, and to about 0.03 electron. In our tests an imbalance of under 0.2 electron followed the gradient poorly.", "At Y and Zr, a coarser mesh of k-points may change the gradient by up to a quarter, or by 0.04 × 10²¹ V/m² where it is small.", "The remaining notes are on the crystal's structure and ground state.", "Another structure of this formula, one from OQMD in space group P-3m1, lies 27 meV per atom below the crystal."]}, "run_times": {"this_property": ["r²SCAN single point with electric field gradients (6 atoms, 4,608 k-points): 8 s on 16 vCPUs (AMD EPYC).", "r²SCAN single point with electric field gradients (6 atoms, 2,352 k-points): 15 s on 4 vCPUs (AMD EPYC).", "r²SCAN single point (6 atoms, 1,125 k-points): 12 s on 4 vCPUs (AMD EPYC).", "Together these used 3.9 vCPU-minutes."]}}